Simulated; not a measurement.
{"series": "CCC(C)O* → CCO* + C2*, on the clean faces of conductors", "what_changes": "the face", "about": "These values are gathered from the members' own records, and the series may have further members that aren't given here. A pair of members is compared in the methods that have both. The methods disagree on it if two put it in opposite orders, each by more than any stated margin, and it's otherwise too close to tell if one is within that margin. Signs are counted likewise. A percentage is null where the mean size is within the margin. Agreement between methods doesn't show that they're right.", "quantities": [{"quantity": "the reaction's energy, in eV", "methods_and_checks": ["Plane-wave PAW DFT. rev-vdW-DF2 made the structures and vibrations, from starts that learned potentials proposed, and r²SCAN+rVV10, optB88-vdW and RPBE are single points on those structures. optB88-vdW is close kin to rev-vdW-DF2, so their agreement shows little, and RPBE has no dispersion, so it binds large fragments too weakly. A star marks what is adsorbed. Each fragment is alone in its cell on a clean face, where a film that grows is crowded and rough. Energies are electronic, with no zero-point energy unless they say so. Against 9 binding energies of H, O and small molecules on Ru, Rh and Ir, derived from measurements, the mean absolute error was 0.33 eV (29% of the mean size) in rev-vdW-DF2, 0.49 (43%) in r²SCAN+rVV10, 0.33 (29%) in optB88-vdW and 0.29 (25%) in RPBE. In rev-vdW-DF2, all of them were too strong. RPBE's error is mostly that of NH₃ and two alkanes, which it binds too weakly or not at all. In rev-vdW-DF2, 7 differences between them of over 0.2 eV (0.61 on average) were 25% off, and 100% had the right sign. So rev-vdW-DF2 missed our pass mark (0.2 eV and 25%, with differences under 50% off and 85% right in sign). Trends between faces are barely tested. No measured case had a halogen, a precursor or a large ligand, or was on Mo or a compound. No measured case had B, Si, P, a bare cluster or a C–C scission, and the error in an energy of formation grows with each atom."], "members": [{"member": "Mo(110)", "rev-vdW-DF2": -0.81, "r²SCAN+rVV10": -0.86, "optB88-vdW": -0.85, "RPBE": -1.02}, {"member": "Mo(321)", "rev-vdW-DF2": -0.47, "r²SCAN+rVV10": -0.58, "optB88-vdW": -0.48, "RPBE": -0.56}, {"member": "Ru(10-11)", "rev-vdW-DF2": -0.5, "r²SCAN+rVV10": -0.61, "optB88-vdW": -0.49, "RPBE": -0.47}], "agreement": {"margin": 0.05, "all methods but RPBE": {"on_each_member's_sign": {"agree": 3, "disagree": 0}, "on_each_pair's_order": {"agree": 2, "disagree": 0, "too_close_to_tell": 1}}, "all methods": {"on_each_member's_sign": {"agree": 3, "disagree": 0}, "on_each_pair's_order": {"agree": 2, "disagree": 0, "too_close_to_tell": 1}}, "r²SCAN+rVV10 against rev-vdW-DF2": {"on_each_member's_sign": {"agree": 3, "disagree": 0}, "on_each_pair's_order": {"agree": 2, "disagree": 0, "too_close_to_tell": 1}, "mean_difference": -0.09, "mean_absolute_difference_as_percent_of_the_mean_size": 15.2, "mean_absolute_difference_in_changes_between_members_as_percent_of_their_mean_size": 17.6}, "optB88-vdW against rev-vdW-DF2": {"on_each_member's_sign": {"agree": 3, "disagree": 0}, "on_each_pair's_order": {"agree": 2, "disagree": 0, "too_close_to_tell": 1}, "mean_difference": -0.0133, "mean_absolute_difference_as_percent_of_the_mean_size": 3.4, "mean_absolute_difference_in_changes_between_members_as_percent_of_their_mean_size": 14.7}, "RPBE against rev-vdW-DF2": {"on_each_member's_sign": {"agree": 3, "disagree": 0}, "on_each_pair's_order": {"agree": 2, "disagree": 0, "too_close_to_tell": 1}, "mean_difference": -0.09, "mean_absolute_difference_as_percent_of_the_mean_size": 18.5, "mean_absolute_difference_in_changes_between_members_as_percent_of_their_mean_size": 70.6}}}, {"quantity": "the barrier, as the rise from the reactants to the highest of them, the top and the products, in eV", "methods_and_checks": ["Plane-wave PAW DFT. rev-vdW-DF2 made the structures and vibrations, from starts that learned potentials proposed, and r²SCAN+rVV10, optB88-vdW and RPBE are single points on those structures. optB88-vdW is close kin to rev-vdW-DF2, so their agreement shows little, and RPBE has no dispersion, so it binds large fragments too weakly. A star marks what is adsorbed. Each fragment is alone in its cell on a clean face, where a film that grows is crowded and rough. Energies are electronic, with no zero-point energy unless they say so. Against 15 barriers of small molecules on Ru, Rh, Ir and NiAl, derived from measurements (three are those of functionals that match molecular beams, one of them RPBE), the mean absolute error was 0.41 eV (46% of the mean size) in rev-vdW-DF2, 0.50 (55%) in r²SCAN+rVV10, 0.35 (39%) in optB88-vdW and 0.16 (18%) in RPBE. On average rev-vdW-DF2 put the 7 from the gas 0.56 eV (77%) too low, the 5 splittings on the surface 0.29 eV (31%) too low and the 3 recombinations 0.28 eV (22%) too high. In rev-vdW-DF2, 29 differences between them of over 0.2 eV (0.87 on average) were 58% off, and 86% had the right sign. So rev-vdW-DF2 missed our pass mark (0.2 eV and 25%, with differences under 50% off and 85% right in sign). RPBE met it. Trends between faces are barely tested. No measured case had a halogen, a precursor or a large ligand, or was on Mo or a silicide. No measured case had B, Si, P, a bare cluster or a C–C scission, and the error in an energy of formation grows with each atom."], "members": [{"member": "Mo(110)", "rev-vdW-DF2": 0.48, "r²SCAN+rVV10": 0.59, "optB88-vdW": 0.43, "RPBE": 0.15}, {"member": "Mo(321)", "rev-vdW-DF2": 0.25, "r²SCAN+rVV10": 0.26, "optB88-vdW": 0.28, "RPBE": 0.23}, {"member": "Ru(10-11)", "rev-vdW-DF2": 0.67, "r²SCAN+rVV10": 0.69, "optB88-vdW": 0.6, "RPBE": 0.64}], "agreement": {"margin": 0.05, "all methods but RPBE": {"on_each_member's_sign": {"agree": 3, "disagree": 0}, "on_each_pair's_order": {"agree": 3, "disagree": 0}}, "all methods": {"on_each_member's_sign": {"agree": 3, "disagree": 0}, "on_each_pair's_order": {"agree": 2, "disagree": 1}}, "r²SCAN+rVV10 against rev-vdW-DF2": {"on_each_member's_sign": {"agree": 3, "disagree": 0}, "on_each_pair's_order": {"agree": 3, "disagree": 0}, "mean_difference": 0.0467, "mean_absolute_difference_as_percent_of_the_mean_size": 10.0, "mean_absolute_difference_in_changes_between_members_as_percent_of_their_mean_size": 23.8}, "optB88-vdW against rev-vdW-DF2": {"on_each_member's_sign": {"agree": 3, "disagree": 0}, "on_each_pair's_order": {"agree": 3, "disagree": 0}, "mean_difference": -0.03, "mean_absolute_difference_as_percent_of_the_mean_size": 10.7, "mean_absolute_difference_in_changes_between_members_as_percent_of_their_mean_size": 23.8}, "RPBE against rev-vdW-DF2": {"on_each_member's_sign": {"agree": 3, "disagree": 0}, "on_each_pair's_order": {"agree": 2, "disagree": 1}, "mean_difference": -0.127, "mean_absolute_difference_as_percent_of_the_mean_size": 27.1, "mean_absolute_difference_in_changes_between_members_as_percent_of_their_mean_size": 73.8}}}]}